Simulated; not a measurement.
{"formula": "PdAg4Au7", "space_group": "P-1", "property": "plasma frequency and Fermi velocity", "method": {"name": "r²SCAN", "program": "The DFT code and BoltzTraP2 26.3.1", "known_error": "In our tests on 28 metals, its plasma frequencies missed the measured ones by 13% in the median and were mostly too high, most of all in the magnets Fe and FeSn, at 1.7 and 2.6 times the measured."}, "notes": ["BoltzTraP2 interpolated the bands from 4228 irreducible k-points. The sums over the Fermi surface are at 300 K, without spin–orbit coupling. The plasma frequency is Drude's, unscreened. All electrons are taken to have one mean free path λ, which isn't calculated. Correlations that make electrons heavier are left out."], "values": {"plasma_frequency_eV": 6.5, "rms_fermi_velocity_1e5_m_per_s": 10.5, "resistivity_times_mean_free_path_1e-16_ohm_m2": 12.8, "lowest_plasma_frequency_eV": 5.73, "highest_plasma_frequency_eV": 7.19, "resistivity_times_mean_free_path_along_best_axis_1e-16_ohm_m2": 10.7, "resistivity_times_mean_free_path_along_worst_axis_1e-16_ohm_m2": 15.9}, "structure": {"cell": {"a": 5.003, "b": 5.818, "c": 7.645, "alpha": 79.05, "beta": 70.93, "gamma": 89.91}, "sites": [["Pd", "1a", 0, 0, 0], ["Ag", "2i", 0.0001, 0.1661, 0.3328], ["Ag", "2i", 0.4988, 0.4166, 0.3339], ["Au", "1c", 0, 0.5, 0], ["Au", "2i", 0.0006, 0.6677, 0.3333], ["Au", "2i", 0.4949, 0.0821, 0.6671], ["Au", "2i", 0.4997, 0.2477, 1]], "relaxed_in": "r²SCAN", "starting_structure": "a calculated one from the Alexandria database"}, "ground_state": {"method": "r²SCAN", "program": "dft", "energy_above_hull_meV_per_atom": 0, "magnetic_order": "none"}, "notes_on_the_results": {"notes": ["The plasma frequency is 7.19 eV at 20° from a, 6.49 at 11° from [10−1] and 5.73 at 12° from the normal to the ac plane, with a root mean square of 6.50. On their own k-mesh, these sums have 0.25 states per eV and atom at the Fermi level.", "The resistivity times λ is 10.7 × 10⁻¹⁶ Ω m² at 17° from a, 12.9 at 8° from [10−1] and 15.9 at 8° from the normal to the ac plane, with a harmonic mean of 12.8."]}, "run_times": {"this_property": ["r²SCAN single point with band energies, 13 runs (12 atoms, 240 k-points): from 27 s (bands at 704 k-points) to 50 s (bands at 743 k-points) on 16 vCPUs (AMD EPYC), summing to 8.2 min.", "BoltzTraP2, band interpolation and Boltzmann transport, 3 runs (12 atoms, 7 bands): from 13 s (196 irreducible k-points) to 26 s (1,486 irreducible k-points) on 4 vCPUs (AMD EPYC), summing to 53 s.", "BoltzTraP2, band interpolation and Boltzmann transport (12 atoms, 7 bands, 4,228 irreducible k-points): 52 s on 32 vCPUs (AMD EPYC).", "Together these used 2.7 vCPU-hours."]}}